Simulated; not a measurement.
{"material": "amorphous Si₇₉Ti₁₃Al₈ oxide", "family": "silicate glasses and oxynitrides", "design": {"base": "Si", "second": "Al", "second_percent": 8, "third": "Ti", "third_percent": 13, "fourth": null, "fourth_percent": 0, "nitrogen": 0}, "nominal_atomic_percent": {"Al": 2.7, "O": 66.22, "Si": 26.69, "Ti": 4.39}, "method": "The learned potential PET-MAD-S 1.6 cooled 6 melts of about 100 atoms (starting temperature 4100 to 4300 K) at 89 to 94 K/ps, with its pressure corrected to DFT's, to 45% of their starting temperature, and then to 300 K in a few ps. r²SCAN+rVV10 then relaxed each glass's atoms and volume at 0 K. Springs kept the hot anions from pairing. So fast a quench leaves more disorder than a real glass has, and the composition may really crystallise or unmix. VASP then calculated the cells in r²SCAN+rVV10 at one k-point, without spin. A learned potential proposes how the ions follow a strain or a field, and directions in which it slides are pinned. That can leave one cell's modulus a fifth too high. The moduli are Voigt's averages, an upper bound. Neighbours are counted within 1.32 times the cation's usual distance to its three nearest anions, and their means are over the cations. The mean bond length averages each kind of bond's median. The formation energy is from the elements' crystals and molecules, with no correction. The electrons' responses are plain r²SCAN's. The spectrum is of independent electrons on a finer mesh, with the empty bands raised by HSE06's shift. Tauc's line is fitted where α is 30,000 to 100,000 per cm, and no gap is given where it ends well below the cells' lowest transitions. The index is at 633 nm, from ε∞ in a finite field, with that spectrum's dispersion.", "check_against_measurements": {"summary": "Against measurements on dense films and bulk glasses of oxides and oxynitrides, this method's mean error, and its root-mean-square error in a change, were: density 1% low and 5% (45 cases); Young's modulus 18% low and 21% (29 cases); index 1% high and 3% (34 cases); dielectric constant κ 3% low and 37% (76 cases); Tauc gap 13% low and 23% (31 cases, and 1 with no value). Over amorphous materials of all sorts, they were 1% high and 2% for 50 bond lengths, and 1% high and 13% for 53 coordination numbers. No formation energy or thermal conductivity was compared.", "properties": {"density": {"bar": "met", "least_change_taken_as_resolved": "12%"}, "Young's modulus": {"bar": "missed, with an error in a change of 21% (23% among films), against a bar of 11% and 64% for predicting no change", "least_change_taken_as_resolved": "26%"}, "refractive index": {"bar": "missed, with an error in a change of 4.1% among films, against a bar of 3.5% and 19% for predicting no change", "least_change_taken_as_resolved": "7%"}, "dielectric constant κ": {"bar": "missed, with an error in a change of 37% (45% among films), against a bar of 15% and 90% for predicting no change", "least_change_taken_as_resolved": "57%"}, "Tauc gap": {"bar": "missed, with an error in a change of 23%, against a bar of 9% and 39% for predicting no change", "least_change_taken_as_resolved": "26%"}, "mean bond length": {"bar": "missed, with an error in a change of 2.7% among films, against a bar of 2% and 22% for predicting no change", "least_change_taken_as_resolved": "4%"}, "mean coordination number": {"bar": "missed, with an error in a change of 13% (15% among films), against a bar of 10% and 69% for predicting no change", "least_change_taken_as_resolved": "17%"}}}, "density_g_per_cm3": {"mean": 2.338, "standard_error": 0.041, "cells": 6}, "youngs_modulus_gpa": {"mean": 65.007, "standard_error": 4.283, "cells": 6}, "refractive_index": {"mean": 1.55, "standard_error": 0.017, "cells": 4}, "static_dielectric_constant": {"mean": 4.7, "standard_error": 0.304, "cells": 4}, "tauc_gap_ev": {"mean": 4.694, "standard_error": 0.266, "cells": 4}, "mean_coordination": {"mean": 4.059, "standard_error": 0.017, "cells": 6}, "mean_bond_length_angstrom": {"mean": 1.658, "standard_error": 0.002, "cells": 6}, "formation_energy_ev_per_atom": {"mean": -3.011, "standard_error": 0.007, "cells": 6}, "neighbours": {"Al": {"O": {"number": 4.125, "median_distance_angstrom": 1.758}}, "O": {"Al": {"number": 0.167, "median_distance_angstrom": 1.758}, "Si": {"number": 1.616, "median_distance_angstrom": 1.619}, "Ti": {"number": 0.288, "median_distance_angstrom": 1.816}}, "Si": {"O": {"number": 4.0, "median_distance_angstrom": 1.619}}, "Ti": {"O": {"number": 4.385, "median_distance_angstrom": 1.816}}}, "spectrum": {"note": "Near and below the gap it includes the defect states that so fast a quench leaves.", "photon_energy_ev": [3.7, 4.2, 4.7, 5.2, 5.7, 6.2, 6.7, 7.2, 7.7], "epsilon_2": [0.0, 0.001, 0.014, 0.087, 0.358, 0.668, 0.827, 0.798, 0.784]}, "notes_on_the_results": {"remarks": ["HSE06's highest filled and lowest empty levels at Γ, which may be a defect's, lie 4.15, 4.47, 4.06, 4.47 eV apart in the cells. It puts the six levels on each side of the gap 1.32 eV further apart, on average, than r²SCAN does.", "Tauc's line is fitted to the cells' mean r²SCAN spectrum of independent electrons, raised by that much, where α is 30,000 to 100,000 cm⁻¹. α first reaches 10,000 cm⁻¹ at 5.15 eV and 100,000 cm⁻¹ at 6.00 eV.", "The cells' own indices are 1.599, 1.531, 1.524, 1.545, and those cells' mean density is 2.359 g/cm³."]}, "run_times": ["melt and quench on the learned potential PET-MAD-S 1.6 (with VASP's single points, to correct its pressure), 6 runs (98 to 103 atoms): 6,435 to 7,390 s each on 4 vCPUs (AMD EPYC).", "r²SCAN+rVV10 relaxation in VASP, 6 runs (98 to 103 atoms): 296 to 971 s each on 16 vCPUs (AMD EPYC, Intel Xeon).", "r²SCAN response to a field in VASP, 4 runs (98 to 103 atoms): 1,462 to 1,875 s each on 16 vCPUs (AMD EPYC, Intel Xeon).", "r²SCAN+rVV10 force constants in VASP, 4 runs (98 to 103 atoms): 387 to 2,026 s each on 16 vCPUs (AMD EPYC, Intel Xeon).", "r²SCAN+rVV10 elastic constants in VASP, 6 runs (98 to 103 atoms): 713 to 1,137 s each on 16 vCPUs (AMD EPYC, Intel Xeon).", "HSE06 levels in VASP, 4 runs (98 to 103 atoms): 127 to 187 s each on 16 vCPUs (AMD EPYC).", "r²SCAN optical spectrum in VASP, 4 runs (98 to 103 atoms): 452 to 799 s each on 16 vCPUs (AMD EPYC).", "r²SCAN response to a field in VASP (again, by damped steps, as the Born charges had missed their sum rule), 2 runs (98 atoms): 1,593 to 2,273 s each on 16 vCPUs (AMD EPYC, Intel Xeon)."]}